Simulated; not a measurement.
{"formula": "B3N3H3F3", "space_group": "R-3c", "property": "band gap under pressure", "method": {"name": "r²SCAN+rVV10, from cells of slightly less and more volume with the shape and atoms relaxed, at 0 K", "program": "dft", "known_error": "In our tests of r²SCAN on nine mostly stiff crystals without moments, the gap's dE/d ln V was on average 1.0 eV from the measured one and its dE/dP 7 meV per GPa, though a soft crystal's error per GPa can be many times that."}, "notes": ["Its molecules, chains or layers are only weakly bound to one another, so the modulus, and any slope per GPa, is rough.", "The remaining notes are on the crystal's structure and ground state.", "In a crystal of molecules, the gap in r²SCAN+rVV10 was typically 35 to 45% narrower than by G₀W₀ in our tests."], "values": {"gap_slope_with_pressure_meV_per_GPa": 107, "gap_slope_with_log_volume_eV": -1.74, "least_direct_gap_slope_with_log_volume_eV": -1.76, "hydrostatic_bulk_modulus_GPa": 16.2}, "structure": {"cell": {"a": 11.28, "c": 6.506}, "sites": [["B", "18e", 0.1264, 0, 0.25], ["N", "18e", 0.8741, 0, 0.25], ["H", "18e", 0.7845, 0, 0.25], ["F", "18e", 0.2457, 0, 0.25]], "relaxed_in": "r²SCAN+rVV10", "starting_structure": "a calculated one from the Materials Cloud three-dimensional crystals database, as copied in the data set Massive Atomic Diversity"}, "ground_state": {"method": "r²SCAN+rVV10", "program": "dft", "energy_above_hull_meV_per_atom": 101, "band_gap_eV": 5.93, "magnetic_order": "none"}, "notes_on_the_results": {"notes": ["With 2% less and more volume (steps of 0.02 in ln V), and the shape and atoms relaxed, the pressure changes by +0.35 and −0.30 GPa, which is a bulk modulus of 16.2 GPa. Each 1% of volume changes a by 0.17% and c by 0.66%.", "The r²SCAN+rVV10 gap changes by +36 meV when squeezed and by −33 meV when stretched, so dE/d ln V is −1.74 eV and dE/dP is 107.4 meV per GPa.", "The least direct gap changes by +37 meV when squeezed and by −34 meV when stretched, so its dE/d ln V is −1.76 eV and its dE/dP is 108.8 meV per GPa."]}, "run_times": {"this_property": ["r²SCAN+rVV10 relaxation in a fixed cell, 5 runs (24 atoms, 6×6×6 k-mesh): from 8 s (2 steps) to 20 s (5 steps) on 16 vCPUs (Intel Xeon), summing to 60 s.", "r²SCAN+rVV10 single point with band energies, 3 runs (24 atoms, 54 k-points, bands at 23 k-points): 5 to 6 s each on 16 vCPUs (Intel Xeon), summing to 16 s.", "Together these used 20 vCPU-minutes."]}}